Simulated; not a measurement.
{"formula": "Mg30NiMnO32", "space_group": "P4/mmm", "property": "magnetic ground state among collinear orders", "method": {"name": "r²SCAN+U (U = 2.4 eV on Ni and 1.7 eV on Mn)", "program": "dft", "known_error": "On oxides and halides with a U in our tests, it told rightly whether a magnet has a net moment or is an antiferromagnet in 158 of 184, missed measured ordered moments by 0.3 μB on average, and gave an order to 10 of 11 that really have none. Its competing phases and elements may have used any of our builds. Put on one zero, their energies agreed within 0.13 meV per atom in nine of ten, but about one magnetic run in fifty ended in another state."}, "notes": ["The moments are spins alone, and a site's is that within a sphere whose radius is about 0.4 of its atom's shortest bond.", "A label such as O1 counts that element's sites, in the structure's order.", "In our tests on oxides, the gap in r²SCAN with a U missed measured ones by 0.5 eV on average, and was about as often too wide as too narrow."], "caution": "Some of these results are doubtful; see the notes after them.", "structure": {"cell": {"a": 8.425, "c": 8.425}, "sites": [["Mg", "1a", 0, 0, 0], ["Mg", "1c", 0.5, 0.5, 0], ["Mg", "2e", 0, 0.5, 0.5], ["Mg", "2f", 0, 0.5, 0], ["Mg", "4j", 0.2498, 0.2498, 0], ["Mg", "4k", 0.2485, 0.2485, 0.5], ["Mg", "8s", 0.2494, 0, 0.2505], ["Mg", "8t", 0.2489, 0.5, 0.2491], ["Ni", "1b", 0, 0, 0.5], ["Mn", "1d", 0.5, 0.5, 0.5], ["O", "2g", 0, 0, 0.2486], ["O", "2h", 0.5, 0.5, 0.2434], ["O", "4i", 0, 0.5, 0.2493], ["O", "4l", 0.2496, 0, 0], ["O", "4m", 0.2503, 0, 0.5], ["O", "4n", 0.2491, 0.5, 0], ["O", "4o", 0.2433, 0.5, 0.5], ["O", "8r", 0.25, 0.25, 0.2504]], "relaxed_in": "r²SCAN+U (U = 2.4 eV on Ni and 1.7 eV on Mn)", "starting_structure": "a calculated one from the Materials Project"}, "values": {"magnetic_order": "ferrimagnetic", "kind_of_order_is_decided_in_this_method": false, "net_moment_μB_per_formula_unit": 3.0, "magnetisation_T": 0.058, "site_moments_μB": {"Ni": -1.69, "Mn": 4.2, "O1": -0.04, "O2": 0.04, "O5": -0.04, "O7": 0.04}, "list_of_orders": [{"order": "spins opposed in all of the Mn–Ni pairs at 5.96 Å and all of the Ni–Ni pairs at 8.43 Å", "energy_meV_per_magnetic_atom": -1.9}, {"order": "the ground state's order (spins opposed in all of the Mn–Ni pairs at 5.96 Å and none of the Ni–Ni pairs at 8.43 Å)", "energy_meV_per_magnetic_atom": -1.9}, {"order": "spins opposed in half of the Mn–Ni pairs at 5.96 Å and all of the Ni–Ni pairs at 8.43 Å", "energy_meV_per_magnetic_atom": -1.0}, {"order": "parallel spins", "energy_meV_per_magnetic_atom": 0}]}, "ground_state": {"method": "r²SCAN+U", "program": "dft", "energy_above_hull_meV_per_atom": 5}, "notes_on_the_results": {"notes": ["By their coarse meshes of k-points, the list's energies can be several meV off.", "The lowest calculated mixture of competing phases rests on the fitted energy of Ni, with which that metal's compounds are usually off by 0.1 eV for each of its atoms, and seldom by over 0.3. Alloys and other metal-rich compounds of Ni are left out in r²SCAN+U, and one of them might lower the mixture.", "The magnetic order is undecided, since the lowest states are too close to rank with confidence. One of them has opposed spins and no net moment, and the values are for another. Spins are opposed in all of the Mn–Ni pairs at 5.96 Å and in none of the Mn–Mn pairs at 8.43 Å.", "This is the lowest state found from six collinear starts. The list's distances and energies, per Ni or Mn atom, are from rougher runs with fewer k-points, on the structure relaxed from parallel spins. With the full k-points, and relaxed only where that promised a gain, this state lies 1.9 meV per Ni or Mn atom below parallel spins. Relaxing this order promised next to no gain, so its structure is the one to which the parallel start relaxed. The list leaves out further states, from −1.0 up."]}}